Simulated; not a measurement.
{"formula": "NaTcF5", "space_group": "C2/c", "property": "magnetic ordering temperature, exchange couplings and magnons", "method": {"name": "r²SCAN fit to collinear orders' energies, with a classical Monte Carlo", "program": "The DFT code and UppASD 6.0.2", "known_error": "On insulators in our tests, it came within a quarter of the measured ordering temperature for 8 of 17, and was mostly too high."}, "notes": ["These values belong to the calculated collinear order, which may well not be the real one, and another order would have others.", "The couplings are from the energies of collinear orders, with the relaxed crystal held. 16 runs were made, in cells of up to 28 atoms. The k-meshes have 24 to 48 points.", "The model leaves out anisotropy, which can hold a collinear order against a small gain.", "The Curie–Weiss temperature is much rougher than an ordering temperature, and can have the wrong sign where couplings compete.", "A coupling's neighbours are the number of such pairs that an atom of its first site has, on average.", "With the same couplings, quantum spins S would have mean-field and Curie–Weiss temperatures (S + 1)/S times as large as these classical ones.", "The remaining notes are on the crystal's structure and ground state.", "r²SCAN can choose the wrong magnetic order, or give one to a crystal that really has none."], "caution": "Some of these results are doubtful; see the notes after them.", "structure": {"cell": {"a": 9.079, "b": 6.619, "c": 7.741, "beta": 115.23}, "sites": [["Na", "4e", 0, 0.4755, 0.25], ["Tc", "4a", 0, 0, 0], ["F", "4e", 0, 0.0711, 0.25], ["F", "8f", 0.0215, 0.2858, 0.9733], ["F", "8f", 0.2308, 0.0321, 0.6218]], "relaxed_in": "r²SCAN", "starting_structure": "a calculated one from the Alexandria database"}, "values": {"neel_temperature_K": null, "mean_field_temperature_K": 76, "curie_weiss_temperature_K": -74, "model_keeps_the_order": false, "magnon_bandwidth_meV": null, "mean_spins_with_what_they_induce_μB": {"Tc": 3.0}, "chief_couplings": [{"pair": "Tc–Tc", "distance_Å": 3.87, "neighbours": 2, "spins": "opposed", "J_meV": -9.6}, {"pair": "Tc–Tc", "distance_Å": 5.62, "neighbours": 2, "spins": "parallel", "J_meV": -0.04}, {"pair": "Tc–Tc", "distance_Å": 5.62, "neighbours": 6, "spins": "67% opposed", "J_meV": -0.02}, {"pair": "Tc–Tc", "distance_Å": 6.62, "neighbours": 2, "spins": "parallel", "J_meV": 0.01}, {"pair": "Tc–Tc", "distance_Å": 7.67, "neighbours": 4, "spins": "opposed", "J_meV": 0.0}, {"pair": "Tc–Tc", "distance_Å": 7.74, "neighbours": 2, "spins": "parallel", "J_meV": 0.13}]}, "ground_state": {"method": "r²SCAN", "program": "dft", "energy_above_hull_meV_per_atom": 14, "magnetic_order": "antiferromagnetic"}, "notes_on_the_results": {"notes": ["They are fitted to E = −Σ J e·e over pairs of unit vectors, so a positive J favours parallel spins. There are 7 couplings, out to 7.7 Å, which take in those of longer bonds. The fit misses the energies by 0.00 meV per spin, where those energies span 19 meV per spin.", "All of one atom's couplings add up to: Tc +19.5 meV. In such a sum each counts as positive where it favours this order. In the model, parallel spins lie 19 meV per spin above this order, with the structure held.", "Cooled in UppASD, the model ends in another collinear order, 0.04 meV per spin below this order. That gain is 0.5% of the cooled state's energy. In that state the Tc–Tc pairs at 5.62 Å that are parallel in this order have a mean cosine of −1.00, and the Tc–Tc pairs at 5.62 Å that are opposed in this order have a mean cosine of +1.00.", "In a classical Monte Carlo (UppASD) the cooled state orders at 6.7 K, against 76 K in mean field. Since that state isn't the collinear order that was calculated, only the mean-field figure, which is nearly the same for both, is given as a value. Its couplings of over a twentieth of the strongest join the spins only into chains. The Monte Carlo's figure then rests on what little holds the order together, and on the shape of the sample that was simulated, so it isn't given as a value. Whether and where the real crystal orders would also depend on quantum fluctuations and on the anisotropy, which is left out.", "The remaining notes are on the crystal's structure and ground state.", "Without a U, the gap in r²SCAN of a compound with moments on an open d shell can be several times too narrow."]}, "run_times": {"this_property": ["r²SCAN single point, 2 runs (14 atoms, 48 k-points, spin-polarised): 29 to 39 s each on 4 vCPUs (Intel Xeon).", "r²SCAN single point, 14 runs (28 atoms, spin-polarised): from 6 s to 22 s (both of those: 24 k-points) on 16 vCPUs, summing to 3.3 min.", "UppASD, classical Heisenberg Monte Carlo temperature scan with the model's ground state (2 spins and 18 couplings per cell, supercells of some thousands of spins): 18 s on 16 vCPUs (Intel Xeon).", "Together these used 62 vCPU-minutes."]}}